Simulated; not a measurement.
{"molecule": "Al(NMe2)", "what": "The cross section and rate for the ionisation of (dimethylamido)aluminium by electrons, with its polarisability, in the gas", "formula": "C2H6AlN", "ligands": {"NMe2": "dimethylamido"}, "about": "Each species is calculated as one molecule in vacuum, in its lowest form found. Molecules are chosen to fill series, and some have never been made.", "series": ["The ions of M(NMe2), in the gas", "The ions of AlX, in the gas", "The ions of AlHₙ(NMe2), in the gas", "The ions of AlMeₙ(NMe2), in the gas", "The ions of AlClₙ(NMe2), in the gas", "The ions of Al(NMe2)ₙ, in the gas"], "method": {"structure": "The lowest form found of the neutral, a singlet, from starts that the learned potential OrbMol-v2 proposed. It was relaxed in ωB97X-D3(BJ), in PySCF.", "cross_section": "The binary-encounter-Bethe (BEB) model of Kim and Rudd (Phys. Rev. A 50, 3954), a formula with no fitted constant, on the binding and kinetic energies of Hartree–Fock orbitals from PySCF 2.15.1. Those are in def2-TZVP. The level with the largest share (96%) of the orbital that ωB97X-D3(BJ)'s ion lacks is moved to ωB97M-V's vertical ionisation energy, as is any that lies above that, and the others keep Hartree–Fock's energies, which are often too deep. The rates depend strongly on those levels, so they're rougher than the peak. It's the total over all the ions that a collision gives, but leaves out excitation followed by autoionisation. Orbitals of like energies are listed together. Atoms beyond Ne have that basis uncontracted, and SBKJC core potentials, after Huo and Kim (Chem. Phys. Lett. 319, 576). Ionisation from those cores is left out.", "on_G₀W₀'s_levels": "The same sum, on ωB97X-D3(BJ)'s orbitals in that basis, with their binding energies from PySCF's G₀W₀ (density-fitted, by analytic continuation), and with no level moved. Each estimates a band of the photoelectron spectrum, without spin–orbit coupling, though beyond about 20 eV a real band often breaks up into satellites. Levels that DFT puts deeper than 40 eV only keep DFT's energies, and are marked so. A level's make-up is Löwdin's, in the free atoms' orbitals.", "dipole_and_polarisability": "ωB97M-V without its VV10 term, in PySCF, with all electrons in x2c-TZVPPall and diffuse functions. The polarisability is the electronic part alone, from the dipole in small static fields."}, "checks_against_measurements": ["On 13 measured peak cross sections of main-group molecules (etchants, CO2 and halides of Si, Ga, Ge and Sn), BEB on Hartree–Fock's levels is off by a mean of 1.54 Å² (20.6%), and it misses the limits that were set beforehand (20% in values, 50% in their differences, and 85% of those with the right sign). Its mean signed error is -9.8%, and its largest is 3.71 Å². Its differences between related molecules are 38% off, and 10 of the 11 that are clearly not zero have the right sign. On those 13, BEB on G₀W₀'s levels is off by 22.7%, and misses the limits too. On 7 more (alcohols, oxides of nitrogen and C2H2), which are too few to judge, the two are off by 12.5% and 20.6%, or 16.1% and 19.5% with a rough value for SiMe4.", "The rates, and the cross sections away from the peak, aren't checked.", "On 240 measured photoelectron bands up to 20 eV, of 50 small closed-shell molecules with no metal (matched in order), G₀W₀ is off by a mean of 0.24 eV (1.6%) and at most 1.0 eV, which passes the limit of 3% that was set beforehand. On 58 measured first bands of closed shells, many with heavy atoms, G₀W₀ is off by a mean of 0.15 eV (1.3%) and at most 0.5 eV, which passes the limit of 3% that was set beforehand. Radicals' aren't checked.", "On 16 measured polarisabilities (of hydrides, halides, three metallocenes and OsO4), ωB97M-V is off by a mean of 0.31 Å³ (3.6%), which passes the limit of 6% that was set beforehand, as do its trends. It had no case like this one, so this counts as unchecked."], "vertical_ionisation_energy_eV": {"ωB97M-V": 8.29, "PBE0-D3(BJ)": 8.13, "r²SCAN-D4": 8.01, "B2GP-PLYP-D3(BJ)": 8.13, "CCSD(T)": 8.28}, "Hartree–Fock_orbitals_[binding_eV,kinetic_eV,electrons]": [[8.1, 11.9, 2, "moved to the ionisation energy"], [9.4, 37.9, 2], [13.3, 32.9, 2], [13.9, 34.0, 2], [14.7, 27.5, 2], [16.2, 33.7, 2], [16.7, 25.9, 2], [17.5, 27.9, 2], [22.7, 38.5, 2], [25.8, 36.7, 2], [32.1, 46.3, 2], [306.0, 436.0, 4], [422.4, 601.9, 2]], "BEB_cross_section_Å²": {"10 eV": 0.687, "12 eV": 1.62, "15 eV": 2.92, "20 eV": 5.35, "30 eV": 8.62, "50 eV": 11.0, "70 eV": 11.2, "100 eV": 10.7, "200 eV": 8.18, "500 eV": 4.68, "1000 eV": 2.81}, "its_peak": {"eV": 66, "Å²": 11.3}, "BEB_rate_coefficient_for_Maxwellian_electrons_m³_per_s": {"kT = 2 eV": {"value": 7.8e-16, "with_the_methods'_highest_and_lowest_ionisation_energies": [7.8e-16, 9.1e-16]}, "kT = 3 eV": {"value": 4.5e-15, "with_the_methods'_highest_and_lowest_ionisation_energies": [4.5e-15, 5e-15]}, "kT = 5 eV": {"value": 2.2e-14, "with_the_methods'_highest_and_lowest_ionisation_energies": [2.2e-14, 2.4e-14]}, "kT = 10 eV": {"value": 9.3e-14, "with_the_methods'_highest_and_lowest_ionisation_energies": [9.3e-14, 9.7e-14]}}, "on_G₀W₀'s_levels": {"G₀W₀_levels_[binding_eV,kinetic_eV,electrons,make-up]": [[8.4, 14.8, 2, "62% Al 3s, 21% Al 3p"], [8.6, 38.2, 2, "68% N 2p"], [12.5, 32.1, 2, "31% N 2p, 27% C 2p"], [13.2, 34.3, 2, "52% C 2p, 33% H 1s"], [14.0, 28.2, 2, "59% C 2p, 38% H 1s"], [15.2, 34.9, 2, "48% C 2p, 29% N 2p"], [15.5, 26.2, 2, "53% C 2p, 26% H 1s"], [16.2, 27.7, 2, "42% C 2p, 28% N 2p"], [20.2, 39.6, 2, "31% H 1s, 22% C 2s"], [23.0, 37.9, 2, "48% C 2s, 32% H 1s"], [27.3, 46.9, 2, "43% N 2s, 26% C 2s"], [280.0, 435.5, 4, "99% C 1s", "DFT's"], [391.3, 601.4, 2, "100% N 1s", "DFT's"]], "BEB_cross_section_Å²": {"10 eV": 0.752, "12 eV": 1.68, "15 eV": 3.16, "20 eV": 5.92, "30 eV": 9.52, "50 eV": 12.0, "70 eV": 12.3, "100 eV": 11.6, "200 eV": 8.87, "500 eV": 5.06, "1000 eV": 3.03}, "its_peak": {"eV": 64, "Å²": 12.3}, "BEB_rate_coefficient_for_Maxwellian_electrons_m³_per_s": {"kT = 2 eV": 8.3e-16, "kT = 3 eV": 4.9e-15, "kT = 5 eV": 2.4e-14, "kT = 10 eV": 1e-13}, "agreement": "Its first level, at 8.37 eV, is 1% above ωB97M-V's vertical ionisation energy. Its peak is 9% above that on Hartree–Fock's levels, and its rate at kT = 3 eV is 8% above theirs."}, "in_ωB97M-V": {"dipole_moment_D": 0.97, "mean_polarisability_Å³": 11.5}, "atoms_in_ωB97X-D3(BJ)_Å": "Al 0.000 0.000 0.000; C 2.435 0.819 -1.275; N 1.029 0.490 -1.393; C 0.539 0.596 -2.753; H 3.062 0.150 -1.879; H 2.641 1.850 -1.597; H 2.763 0.728 -0.233; H -0.526 0.340 -2.798; H 1.072 -0.084 -3.432; H 0.651 1.616 -3.148", "run_times": ["ωB97X-D3(BJ) relaxations of a neutral species, with its vibrations, and its single points in four functionals and with spin–orbit coupling, and its ions at that structure, its Hartree–Fock orbitals and its dipole in small fields, in PySCF (10 atoms): 510 s on 4 vCPUs (AMD EPYC).", "ωB97X-D3(BJ) single points of a neutral and its cation, with the neutral's Hartree–Fock orbitals and G0W0 levels, in PySCF (10 atoms): 38 s on 4 vCPUs (Intel Xeon)."]}